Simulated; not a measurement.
{"material": "amorphous Hf₇₁Al₂₂Ti₇ oxide", "nominal_atomic_percent": {"Al": 7.61, "Hf": 24.57, "O": 65.4, "Ti": 2.42}, "how_its_cells_were_made": "The learned potential PET-MAD-S 1.6 cooled 6 melts of about 101 atoms (starting temperature 4200 to 4500 K) at 91 to 98 K/ps, with its pressure corrected to DFT's, to 45% of their starting temperature, and then to 300 K in a few ps. VASP, in r²SCAN+rVV10 without spin, then relaxed each glass's atoms and volume at 0 K. Springs kept the hot anions from pairing. So fast a quench leaves more disorder than a real glass has, and the composition may really crystallise or unmix.", "cell": "Number 5 of 6. One cell's values scatter about the glass's.", "atoms_in_the_cell": {"Al": 6, "Hf": 24, "O": 63, "Ti": 3}, "structure": {"method": "A learned potential's quench, last relaxed in r²SCAN+rVV10 by our DFT code.", "cubic_cell_side_angstrom": 10.582, "positions_angstrom": {"Al": [[7.77, 2.83, 9.84], [10.23, 3.23, 9.18], [5.46, 5.26, 10.28], [9.86, 6.22, 9.56], [2.21, 1.29, 8.75], [3.01, 1.34, 5.07]], "Hf": [[2.81, 1.25, 1.74], [6.05, 9.77, 5.49], [9.48, 10.0, 1.28], [8.93, 7.83, 3.79], [3.72, 4.03, 7.35], [9.5, 3.44, 4.41], [7.44, 7.8, 0.11], [4.87, 2.13, 9.83], [8.74, 7.72, 6.99], [2.52, 9.38, 6.28], [7.63, 2.57, 6.88], [7.18, 0.06, 8.63], [1.99, 3.88, 4.26], [1.74, 5.28, 0.72], [4.85, 9.2, 2.58], [3.94, 6.99, 4.69], [6.59, 1.45, 2.17], [5.36, 7.38, 7.77], [1.56, 8.6, 9.43], [4.65, 4.52, 2.24], [1.77, 8.38, 2.57], [0.97, 6.12, 6.55], [7.81, 4.98, 1.8], [10.41, 0.66, 6.99]], "O": [[9.36, 1.92, 5.73], [5.21, 0.1, 9.18], [2.88, 2.94, 5.82], [8.66, 7.58, 9.07], [0.72, 2.11, 8.35], [7.88, 4.08, 5.43], [6.07, 6.7, 9.49], [1.7, 7.84, 7.38], [6.05, 0.06, 3.61], [9.83, 9.41, 7.1], [0.06, 9.45, 10.35], [3.74, 5.4, 0.44], [5.51, 8.6, 0.71], [1.07, 6.61, 2.01], [8.68, 3.6, 8.39], [1.46, 3.09, 1.01], [0.69, 0.71, 1.63], [9.42, 2.39, 10.56], [3.86, 8.4, 8.95], [10.01, 7.18, 5.4], [4.1, 0.13, 5.67], [9.95, 6.1, 7.74], [3.66, 7.48, 2.74], [2.63, 8.95, 0.6], [6.78, 1.6, 0.21], [6.57, 2.17, 8.58], [9.22, 3.67, 2.39], [7.91, 8.79, 5.17], [6.73, 8.91, 7.57], [0.98, 6.84, 9.97], [5.58, 8.2, 4.15], [8.76, 6.22, 0.52], [2.99, 0.89, 10.27], [3.58, 2.14, 8.18], [7.0, 6.51, 6.62], [2.5, 5.64, 5.17], [0.11, 4.65, 10.05], [2.7, 4.7, 2.63], [4.77, 4.11, 9.11], [6.46, 3.38, 2.68], [4.78, 0.36, 1.35], [8.82, 1.09, 8.17], [10.42, 8.99, 2.88], [6.86, 0.72, 6.47], [7.92, 9.76, 10.3], [5.97, 5.87, 1.47], [6.95, 4.19, 10.56], [2.03, 4.92, 7.77], [3.21, 2.17, 3.51], [4.35, 8.37, 6.27], [5.75, 3.57, 6.49], [8.15, 6.03, 3.46], [8.55, 1.0, 2.21], [5.11, 5.3, 4.16], [0.26, 4.53, 5.26], [2.17, 8.24, 4.67], [0.55, 2.62, 3.52], [1.74, 10.32, 8.06], [4.62, 5.85, 6.68], [8.13, 8.51, 1.93], [4.31, 2.81, 1.11], [1.5, 0.49, 5.6], [3.0, 10.12, 2.91]], "Ti": [[6.29, 5.08, 5.63], [4.27, 9.57, 10.31], [10.48, 2.38, 1.61]]}}, "density": {"method": "The volume that VASP's r²SCAN+rVV10 gave after the learned potential's quench.", "known_error": "It was 4% from the measured density (root mean square) in 45 oxide glasses and dense films.", "g_per_cm3": 7.84}, "thermal_conductivity": {"method": "Calculated by the harmonic theory of Allen and Feldman, in r²SCAN+rVV10 without spin, by our plane-wave PAW DFT code. That relaxed the cell's atoms again at its volume, to 0.003 eV/Å, and found its force constants by perturbation theory, at 500 eV and Γ. They were interpolated to 4×4×4 wavevectors, with the long-ranged forces of the Born charges. A mode's diffusivity sums its couplings to the others by the heat flux, and we gave that sum's delta function a Gaussian's standard deviation of 1.2 meV, which is four spacings of the lower half of the modes. The modes have Bose–Einstein statistics, and the structure is frozen at every temperature. Anharmonicity, the long free paths of sound waves, any electrons' heat and a film's interfaces are left out.", "known_error": "It usually reads low, and it failed its check on films. For about 55 bulk oxide glasses at room temperature, it gave a median 0.8 of the measured value, and 0.65 to 1.1 for eight in ten. About a quarter of those were measured as diffusivities, which we multiplied by our own heat capacities. For 19 oxide and nitride films the median was 0.8 too, but that range was 0.5 to 1.6, and it predicted the changes between one laboratory's films no better than assuming none. In–Zn and In–Ga–Zn oxides read 0.45 to 0.75, and no oxide of Hf or Zr could be checked. Other temperatures are nearly unchecked, and the cold values can be much lower still, as Si₃N₄'s was at 100 K.", "at_300_k_w_per_m_k": 0.822, "along_x_y_and_z_at_300_k_w_per_m_k": [0.83, 0.853, 0.782], "by_temperature_w_per_m_k": {"100 K": 0.38, "150 K": 0.539, "200 K": 0.663, "250 K": 0.754, "300 K": 0.822, "400 K": 0.908, "500 K": 0.956, "600 K": 0.986}}, "dielectric_response": {"method": "Perturbation theory in r²SCAN+rVV10 by our DFT code, on a shifted 2×2×2 mesh, with the ions' part from the harmonic modes at Γ. One soft mode can dominate that part in a cell.", "known_error": "These weren't themselves checked against measurements. In 356 oxide cells both constants were a median 2% above those of a method in VASP, whose static constant erred by about 25% against measured oxides. That one was 1.6 to 1.8 times too high for five of nine films with much La or Zr, and only 0.4 to 0.6 of the four highest measured constants, those of Nb₂O₅, SrTa₂O₆, LaLuO₃ and a bismuth borate.", "electronic_dielectric_constant": 4.12, "static_dielectric_constant": 16.7, "mean_born_charges_e": {"Al": 2.98, "Hf": 4.95, "O": -2.39, "Ti": 4.57}}, "run_times": ["r²SCAN+rVV10 relaxation, perturbation theory with a field and Allen–Feldman sums in our DFT code (96 atoms): 691 s on 16 vCPUs (AMD EPYC)."]}